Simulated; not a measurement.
{"formula": "CeS", "space_group": "Fm-3m", "property": "relaxed structure and ground state", "method": {"name": "RPBE", "program": "dft", "in_general": "The crystal is relaxed with density functional theory in a plane-wave PAW code, using RPBE, a GGA functional, with spin. DFT starts from a learned potential's guess (PET-MAD or PET-OMat) where that lies near the starting structure, and from the starting structure too where the guess goes far. A few collinear magnetic orders are tried wherever a moment survives, and the relaxation keeps the starting symmetry unless such an order lowers it. All this is at 0 K, for perfectly ordered crystals, without zero-point energy, spin–orbit coupling, a Hubbard U or long-range dispersion forces.", "caveats": ["The ground state's runs didn't search the filling of the open d or f shell, so a state of lower energy, perhaps with a gap, may have been missed."]}, "notes": ["Ce's 4f electrons are in the valence. Functionals often place such levels poorly, and we haven't tested RPBE on them."], "structure": {"cell": {"a": 5.758}, "sites": [["Ce", "4a", 0, 0, 0], ["S", "4b", 0.5, 0.5, 0.5]], "relaxed_in": "RPBE", "starting_structure": "a measured one from the Crystallography Open Database", "before_relaxation": {"space_group": "Fm-3m", "cell": {"a": 5.778}, "sites": [["Ce", "4a", 0, 0, 0], ["S", "4b", 0.5, 0.5, 0.5]]}}, "values": {"volume_Å3_per_atom": 23.86, "density_g_per_cm3": 5.99, "formation_energy_eV_per_atom": -1.984, "band_gap_eV": 0.0, "magnetic_order": "antiferromagnetic", "net_spin_moment_μB_per_formula_unit": 0.0, "largest_atomic_spin_moment_μB": 0.67}, "measured": ["Measured at an unlisted temperature: a = 5.778 Å (Wyckoff, Crystal Structures, volume 1, 1963; COD 9008614). The relaxed volume is 1.0% smaller."], "notes_on_the_results": {"notes": ["Relaxed CeS: space group Fm-3m, 2 atoms in the primitive cell, 23.86 Å³ per atom, 5.99 g/cm³", "Neighbours: Ce has 6 S at 2.88 Å [CeS₆ octahedron]. S has 6 Ce at 2.88 Å.", "Formation energy: −1.984 eV per atom, from fcc Ce (space group Fm-3m) and orthorhombic S₈ (space group Fddd).", "Magnetism: antiferromagnetic, with no net moment. Spins are opposed in 2/3 of the Ce–Ce pairs at 4.07 Å and in none at 5.76 Å. The spins form alternating (100) layers, 2.9 Å apart. The pairs that S bridges at over 140° are Ce–S–Ce at 5.76 Å (180°), all parallel. The moments within atomic spheres, whose radii are about 0.4 of each atom's shortest bond and so grow with it, are Ce ±0.67 μB. A first search missed these moments, which only some starts reach. DFT often gives such a metal moments that the real one lacks, so these may not be real.", "This is the lowest state found from seven collinear starts. On the structure relaxed from parallel spins, rougher runs with fewer k-points give the states these energies in meV per Ce, by the share of Ce–Ce pairs that are opposed: this order (2/3 at 4.06 Å and none at 5.74 Å), −10.3; 2/3 at 4.06 Å and 1/3 at 5.74 Å, −10.1; half at 4.06 Å and all at 5.74 Å, −8.8; parallel (0.4 μB on Ce), 0.0; no moments, 0. With each relaxed and with the full k-points, this state lies 12.1 meV per Ce below the state without moments.", "Band gap (RPBE): none, so it is a metal. The density of states at the Fermi level, averaged over about 0.1 eV, is 2.05 per eV per atom."]}, "run_times": {"this_calculation": ["RPBE single point, 13 runs: from 1 s (2 atoms, 11×11×11 k-mesh, light settings) to 16 s (8 atoms, 432 k-points, spin-polarised, light settings) on 4 vCPUs, summing to 63 s.", "RPBE relaxation, 7 runs: from 6 s (2 atoms, 16×16×16 k-mesh, 4 steps) to 46 s (2 atoms, 16×16×16 k-mesh, spin-polarised, 5 steps) on 4 vCPUs, summing to 3.0 min.", "RPBE relaxation (4 atoms, 2,048 k-points, spin-polarised, 4 steps): 39 s on 16 vCPUs (Intel Xeon).", "RPBE single point with band energies (4 atoms, 2,048 k-points, bands at 205 k-points, spin-polarised): 44 s on 4 vCPUs (AMD EPYC).", "Together these used 29 vCPU-minutes."]}}